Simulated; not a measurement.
{"formula": "CaCu5Ga2", "space_group": "Immm", "property": "relaxed structure and formation energy", "method": {"name": "r²SCAN", "program": "dft", "known_error": "On alloys and other crystals with few anions or none in our tests, it missed measured formation enthalpies by 0.05 eV per atom and volumes by 1.5% on average. Its competing phases and elements may have used any of our builds. Put on one zero, their energies agreed within 0.13 meV per atom in nine of ten, but about one magnetic run in fifty ended in another state."}, "notes": ["A learned potential took the relaxation's first steps, and DFT finished it. No distortion of lower symmetry was looked for, except any that an order of spins or orbitals brings, so the crystal may be unstable against one.", "The hull is built from a list of measured and predicted phases of these elements, in the same method. Most of those were relaxed by a learned potential and then loosely by DFT, which in a few left the potential's cell as it was.", "In our tests the cohesive energies of 22 transition metals missed by 0.4 eV per atom on average, and a compound carries its elements' errors in proportion.", "The states at the Fermi level are averaged over about 0.1 eV.", "A label such as Cu1 counts that element's sites, in the structure's order.", "The formation energy is relative to fcc Ca, fcc Cu and α-Ga.", "Our list of phases has no other structure of this formula, so none was compared."], "structure": {"cell": {"a": 3.763, "b": 6.78, "c": 9.654}, "sites": [["Ca", "2a", 0, 0, 0], ["Cu", "2d", 0.5, 0, 0.5], ["Cu", "8l", 0, 0.1816, 0.3672], ["Ga", "4j", 0.5, 0, 0.2478]], "relaxed_in": "r²SCAN", "before_relaxation": {"source": "a calculated one from the Alexandria database", "space_group": "Immm", "cell": {"a": 3.658, "b": 7.02, "c": 9.855}, "sites": [["Ca", "2a", 0, 0, 0], ["Cu", "2d", 0.5, 0, 0.5], ["Cu", "8l", 0, 0.1853, 0.367], ["Ga", "4j", 0.5, 0, 0.2457]]}}, "values": {"formation_energy_eV_per_atom": -0.129, "energy_above_hull_meV_per_atom": 96, "cohesive_energy_eV_per_atom": 3.53, "band_gap_eV": 0.0, "states_at_fermi_level_per_eV_per_atom": 0.39, "unenhanced_sommerfeld_coefficient_mJ_per_K2_per_mol_of_atoms": 0.91, "density_g_per_cm3": 6.7, "volume_Å3_per_atom": 15.4, "magnetic_order": "none", "dimensions_of_bonding": 3, "is_polar": false, "nearest_neighbours_Å": {"Cu–Ga": 2.43, "Ca–Ga": 3.04}, "neighbours": {"Ca": "4 Ga at 3.04 Å and 10 Cu (8 at 3.14 and 2 at 3.39 Å)", "Cu1": "2 Ga at 2.43 Å, 8 Cu at 2.59 Å and 2 Ca at 3.39 Å", "Cu2": "3 Ga (1 at 2.43 and 2 at 2.53 Å), 6 Cu (4 at 2.46 to 2.59 and 2 at 3.09 Å) and 2 Ca at 3.14 Å", "Ga": "7 Cu (3 at 2.43 and 4 at 2.53 Å) and 2 Ca at 3.04 Å"}, "shortest_distances_of_other_pairs_Å": {"Ca–Ca": 3.76, "Ga–Ga": 3.76}, "lowest_mixture_of_other_formulas": [{"formula": "Cu", "share_of_atoms": 0.625}, {"formula": "CaGa2", "space_group": "P6_3/mmc", "share_of_atoms": 0.375, "formation_energy_eV_per_atom": -0.601, "structure_is_from": "the Materials Project"}], "energy_above_that_mixture_meV_per_atom": 96}, "notes_on_the_results": {"notes": ["No lower state came from starting with parallel spins."]}, "run_times": {"relaxation_and_ground_state": ["The learned potential PET-MAD, first guess at the structure, which DFT may not use (8 atoms): 9 s on 4 vCPUs (Intel Xeon).", "r²SCAN single point, 5 runs (8 atoms): from 16 s (288 k-points, light settings) to 41 s (675 k-points) on 4 vCPUs (Intel Xeon), summing to 2.2 min.", "r²SCAN relaxation, 2 runs (8 atoms, 5 steps): 8 s (288 k-points) and 25 s (675 k-points) on 16 vCPUs.", "r²SCAN single point with band energies (8 atoms, 384 k-points, bands at 300 k-points): 12 s on 16 vCPUs (AMD EPYC).", "Together these used 21 vCPU-minutes."]}}